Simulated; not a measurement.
{"film": "amorphous Ga–Zn oxide (Ga:Zn = 1:2)", "defect": "two H in an oxygen vacancy", "method": "Plane-wave PAW DFT in VASP 6.6.1, with the potentials In_d, Ga_d_GW, Zn, O and H, at 450 eV, in a periodic amorphous cell of about 72 metal atoms, made self-consistent at the one k-point (¼, ¼, ¼). Each run begins with a rough one in PBEsol, which in a charged cell gives a BRMIX warning, as it starts from neutral atoms. Every run is a single point at a structure that r²SCAN relaxed in our DFT code, in a cell that a learned potential had quenched. A defect's structure is a minimum from a search about one site. It needn't be the lowest there, nor its charge the stable one. The cell has one defect for about 100 O, and a uniform background cancels any charge. Its O are matched to the perfect film's by the least movement, which also names any vacant site, and a distance from the defect is from the nearest of that site and its H. r²SCAN and LAK are meta-GGAs, and HSE06 is a screened hybrid. A shift is a core electron's binding energy, as XPS sees it, less its element's mean in the perfect cell. An initial-state shift has no hole, and is that of the depth of r²SCAN's 1s level, for the metals too. A shift with the hole comes from the cost in total energy of taking an electron from one atom's O 1s, In 3d, Ga 2p or Zn 2p shell and out of the cell, while the valence electrons relax, without spin, and the atoms and the other core electrons are held. That cost less the 1s level's depth is set against its mean over eight O, or two atoms of that metal, drawn at random from the perfect cell, and the difference is added to the initial-state shift. A defect's cell is aligned with the perfect one on the levels of the half of the atoms that lie furthest from the defect. The atoms described are any hydroxyl's O, the nearest metal to any H on metal and, where electrons are trapped, the nearby metal or pair of metals whose spheres gain most s electrons in r²SCAN. Beside an H, those must also match the metals that hold the electrons in our DFT code. If that leaves no O or no metal, the most changed one is added, which is that within 4 Å whose 1s level the defect moves most, up or down. In, Ga and Zn count as bonded to O within 2.65, 2.35 and 2.5 Å, and to H within 2.45, 2.2 and 2.25, and H to O within 1.3.", "film's_making": "The film is modelled by 7 cubic, periodic and stoichiometric cells of 156 atoms, with no surface and no hydrogen of their own. A learned potential cooled each from a melt, at 30 K/ps from 1,900 to 700 K, at no pressure. Most compositions were cooled more slowly, but those like this one then tend to crystallise. 1 more of this film's cells was dropped for beginning to crystallise. r²SCAN relaxed the cells to zero pressure, though a cube keeps a shear stress of about 1 GPa, and aged them: it put a vacancy (neutral, and +2) or a proton at each O, or a hydride beside each metal atom, relaxed, undid that and relaxed again, and kept any form that was over 0.04 eV lower with no O–O or metal–metal bond. A wider search can still find lower ones. A sputtered or ALD film isn't made so, and its structure may differ.", "known_errors": "An initial-state shift can have the wrong sign beside a defect: in our first 450 or so defects, r²SCAN's hole added 0.4 to 1.0 eV at a hydroxyl, and took 0.3 to 1.0 eV from a metal with trapped electrons, 0.2 ± 0.1 from a hydride's metal and 0.1 ± 0.2 from an O beside a vacancy. Beside a charged defect that was alone, with no free carriers, the shifts would be roughly 0.2 eV higher for each positive charge and lower for each negative one, which can be 100% of them, and that isn't added. The few drawn atoms leave the zero of the shifts with a hole unsure by about 0.04 eV, or 8% of a shift of 0.5 eV. In five defects' cells, a cutoff of 600 eV or four k-points moved r²SCAN's shifts by at most 0.01 eV, or 2% of their mean size. Between gases, such shifts were within about 5% of those of PySCF with all electrons, though each metal had only two or three gases. No larger cell was tried, and no second code has repeated a film.", "lab_check": "Against hydroxyls' measured O 1s shifts in eight crystalline hydroxides and oxyhydroxides, r²SCAN's were 14% (0.16 eV) off on average, mostly too small, which passes our bar of 25%. LAK's and HSE06's were 12% off. In amorphous InGaZnO₄, ZnGa₂O₄ and ZnAl₂O₄, seven separations of O 1s from a metal's line, less the same in that metal's own oxide, were 92% (0.23 eV) off in r²SCAN, which misses that bar, though the sources themselves scatter by 0.1 to 0.3 eV. The shifts of metal–metal bonds in GaSe and InSe had the right sign and were 33% too small, but are too few for a test. No shift at a vacancy or a hydride was checked.", "series": "XPS shifts: pairs of H in oxygen vacancies in amorphous Ga–Zn oxide (Ga:Zn = 1:2)", "cell": {"name": "cell 1, site 123", "atoms_with_no_defect": "Ga24 Zn48 O84", "side_Å": 12.56, "film's_density_g/cm³": 5.14}, "charge": "0", "hydrogen_is": "two H on metals", "metals_about_the_vacant_site_in_the_perfect_film": "GaZn3", "atoms_within_4_Å_of_the_defect_or_described_below,_by_their_numbers_in_this_cell,_xyz_in_Å": "the vacant site: 0.52 -1.56 0.35; H 155: 0.00 0.00 0.00; H 156: 0.10 -2.58 0.15; Ga 15: 0.96 -3.06 1.43; Zn 33: -0.64 -1.39 -0.79; Zn 59: 0.04 -0.23 1.69; O 93: -0.15 -1.91 2.57; O 84: 1.55 -4.52 0.21; O 116: 2.72 -2.27 1.51; Zn 65: -0.97 2.13 1.21; O 128: -1.83 0.53 1.88; O 94: 0.39 -1.51 -2.40; Zn 42: 1.62 -0.11 -2.28; O 77: -1.06 -4.66 -1.35; O 133: -2.54 -1.55 -0.26; O 115: 2.76 0.44 -0.76; O 86: 1.32 0.98 2.44; Ga 23: 0.74 -5.08 -1.31; O 103: -1.71 -4.41 1.63; Zn 46: 2.04 2.19 -0.23; Zn 66: 3.43 -0.76 0.52; Zn 30: -2.81 -2.94 1.07; O 152: 0.97 1.73 -2.48; O 80: 0.48 3.14 0.43; O 131: 1.01 -4.33 2.87; Zn 67: -3.33 0.17 0.72; O 150: -2.61 2.52 0.14; Zn 44: -2.12 -5.51 0.08; Ga 12: -0.80 -4.82 3.15; O 88: -2.20 1.12 -3.03; Ga 9: -0.61 1.96 -3.35; Zn 27: 0.82 -2.80 -3.73", "atoms": [{"line": "O 1s of atom 86", "is": "the most changed O within 4 Å", "neighbours_(and_how_many_O_each_metal_has)": "Zn at 1.90 Å (4 O), Zn at 1.91 Å (3 O), Zn at 1.93 Å (4 O)", "from_the_defect_Å": 2.94, "in_the_perfect_film": "Zn at 1.93 Å (4 O), Zn at 2.01 Å (4 O), Zn at 2.03 Å (4 O), Zn at 2.27 Å (4 O)", "moved_from_there_Å": 0.46, "initial-state_shift_in_r²SCAN_eV": -0.91, "of_which_the_change_from_the_perfect_film_eV": -0.56, "shift_with_the_hole_eV": {"r²SCAN": -1.16, "LAK": -1.17, "HSE06": -1.24}}, {"line": "Zn 2p of atom 59", "is": "the nearest metal to an H on metal", "neighbours": "O at 1.91, 1.91 and 2.03 Å; H at 1.71 Å; nearest metal Zn at 2.61 Å", "from_the_defect_Å": 1.71, "in_the_perfect_film": "O at 1.93, 1.93, 1.95 and 2.01 Å; nearest metal Zn at 2.75 Å", "moved_from_there_Å": 0.27, "initial-state_shift_in_r²SCAN_eV": 0.09, "of_which_the_change_from_the_perfect_film_eV": 0.13, "shift_with_the_hole_eV": {"r²SCAN": -0.38, "LAK": -0.44, "HSE06": -0.45}}, {"line": "Ga 2p of atom 15", "is": "the nearest metal to an H on metal", "neighbours": "O at 1.92, 1.93, 1.96 and 1.99 Å; H at 1.62 Å; nearest metal Zn at 2.97 Å", "from_the_defect_Å": 1.62, "in_the_perfect_film": "O at 1.89, 1.90, 1.91, 1.96 and 2.12 Å; nearest metal Zn at 2.83 Å", "moved_from_there_Å": 0.1, "initial-state_shift_in_r²SCAN_eV": -0.05, "of_which_the_change_from_the_perfect_film_eV": -0.2, "shift_with_the_hole_eV": {"r²SCAN": -0.23, "LAK": -0.22, "HSE06": -0.23}}], "other_atoms_within_4_Å": {"columns": "the atom (and its neighbours), its distance from the defect in Å, its initial-state shift in r²SCAN, and the change in that from the perfect film, in eV", "rows": ["Zn 33 (2 O and 2 H, was 4 O) 1.64 0.54 0.31", "O 93 (Ga2Zn, was Ga2Zn2) 2.34 -0.51 -0.36", "O 84 (Ga2Zn) 2.42 -0.24 -0.32", "O 116 (GaZn3) 2.58 0.39 0.21", "Zn 65 (4 O) 2.63 -0.14 -0.10", "O 128 (Zn4) 2.68 -0.39 -0.51", "O 94 (Zn3) 2.76 -0.66 -0.13", "Zn 42 (4 O) 2.80 -0.39 -0.14", "O 77 (Ga2Zn, was Ga2Zn2) 2.81 0.21 -0.43", "O 133 (Zn4) 2.86 0.04 0.11", "O 115 (Zn4) 2.89 -0.23 -0.06", "Ga 23 (4 O) 2.96 0.12 -0.28", "O 103 (GaZn2) 2.97 -0.39 0.11", "Zn 46 (4 O, was 5 O) 3.00 -0.35 0.17", "Zn 66 (4 O) 3.02 0.34 0.07", "Zn 30 (4 O) 3.08 0.02 0.16", "O 152 (GaZn2, was GaZn3) 3.17 -0.26 0.00", "O 80 (Zn3) 3.21 -0.34 0.30", "O 131 (Ga2Zn2) 3.36 -0.02 -0.03", "Zn 67 (4 O) 3.41 0.09 -0.06", "O 150 (GaZn2) 3.63 0.00 0.17", "Zn 44 (4 O) 3.68 -0.01 -0.13", "Ga 12 (4 O) 3.85 -0.20 -0.09", "O 88 (GaZn2) 3.91 -0.02 0.16", "Ga 9 (4 O) 3.93 0.05 0.10", "Zn 27 (4 O) 3.95 -0.23 -0.06"]}, "initial-state_shifts_in_r²SCAN_of_the_cell's_83_O": {"mean_change_from_the_perfect_film_of_the_15_within_4_Å_eV": -0.09, "greatest_eV": {"here": 1.03, "at_the_same_sites_in_the_perfect_film": 1.04}, "number_over_+0.8_eV": {"here": 2, "at_the_same_sites_in_the_perfect_film": 3}}, "mean_seconds_for_one_hole_on_16_vCPUs,_with_the_last_two_starting_from_r²SCAN's_orbitals": {"the start in PBEsol": 250, "r²SCAN": 279, "LAK": 282, "HSE06": 2557}, "run_times": ["r²SCAN ground state, with core levels and field gradients, in VASP, 2 runs (156 to 157 atoms): 458 to 524 s each on 16 vCPUs (AMD EPYC).", "single points with a core hole in r²SCAN, then LAK, then HSE06, in VASP, 3 runs (157 atoms): 2,858 to 3,989 s each on 16 vCPUs (AMD EPYC, Intel Xeon).", "LAK ground state, with core levels and field gradients, in VASP (157 atoms): 417 s on 16 vCPUs (Intel Xeon).", "HSE06 ground state, with core levels and field gradients, in VASP (157 atoms): 3,204 s on 16 vCPUs (AMD EPYC)."]}